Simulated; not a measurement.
{"title": "Electromigration: the electrons' wind on Ca as it jumps into a vacancy of Al2Ca", "method": "Plane-wave PAW DFT, at 570 eV with a Fermi–Dirac smearing of 0.1 eV and no spin–orbit coupling, in a cell of 96 sites at the cold lattice. r²SCAN relaxed this named jump's ends, from shaken starts, and its path, by a nudged elastic band of five images that also tried three routes to the side, and searched its start and top for lower electronic states. Other routes through the crystal weren't searched here. On a spline through that band, and with no further relaxation, 11 images (half of them by symmetry) gave self-consistent Hamiltonians on 4×4×4 k-points, which the program projected on s, p and d orbitals on 2×2×2. The highest energy is that of a parabola through the top three. The wind is from our own script, and not from that program. It sets each Hamiltonian into the infinite crystal, solves for the scattered waves at the Fermi level (broadened by 0.06 eV) to all orders, fills them as a current would with one relaxation time for all, and sums their work on the atom and its yielding neighbours. Between images it interpolates the Hamiltonians by a cubic, and takes more points of that wherever the force peaks. PBEsol, RPBE and LAK take the same path, scaled to each one's own volume of the crystal, and start from the same spin state. This is a jump in the bulk, whereas atoms in a thin line mostly move along its boundaries and faces. LAK's energies aren't given.", "our tests": "From cells of 64 sites to ones of 108 or 125, r²SCAN's K changed by 1 to 11% for the own atoms of Al, Cu and Mo, by 9 µΩ·cm (over half of a value near zero) for Rh's, and by 40% for Ni in NiAl. From about 100 sites to twice as many, it changed by 7% for that jump and by 4% for one of Al in CuAl2. Twice as many images changed it by 2% or less for Mn in Cu and Nb in Al3Nb, by 3 and 12 µΩ·cm (17% and nearly all, of values near zero) for Ir in IrAl and Rh in RhSi, and by 6 to 48% for Co in Cu, Rh, Ir, W and Co2Si, whose electronic state seems to switch on the way. A band of 11 images changed it by at most 5% in five crooked jumps, and twice the broadening raised Mo's by 11%. On unrelaxed jumps in PBEsol, a rough second route through the program's own linear response gave the force at the top within about 15% in Cu and Al and 35% in Mo. The single relaxation time is untested, and matters most where electrons and holes nearly cancel.", "lab check": "This method missed its lab check. Against 14 firmly measured effective charges times resistivities, nearly all in noble or simple metals, the main method had the wrong sign in 1 (sodium, whose cold cell distorted), and erred by a factor of 1.7 on average, with a wrong sign counted as tenfold. Against 14 less certain ones it had the wrong sign in 4, and the factor was 3.3. In transition metals its sign was wrong in 3 of 4. Most measurements include the direct force, and laboratories differ severalfold. We found none for Ru, Mo, Rh, Ir, W or a compound.", "host": {"formula": "Al2Ca", "structure": "C15", "space group": "Fd-3m (227)", "a, b and c in r²SCAN, Å": [7.984, 7.984, 7.984]}, "jump": {"sites": "from the Ca site to another", "length, Å": 3.46, "in units of a, b and c": [0.25, 0.25, 0.25], "its path, in r²SCAN": "With its copies this jump leads through the whole crystal."}, "result": {"about": "K is the current's work over the whole jump, divided by the jump's length, the charge e and the current density. It's negative where the atom is pushed along the electrons' flow, towards the anode, and K over the metal's resistivity is the wind's part of this jump's effective charge Z*. The field's direct force isn't in it. An element's measured Z* combines all the jumps that carry it through the crystal, and a solute's also has the flow of vacancies around it.", "the wind's coefficient K, in µΩ·cm, for a current along the jump": {"r²SCAN": -40, "PBEsol": -52, "RPBE": -38, "LAK": -38}, "K with the Fermi level 0.05 eV lower and higher, in r²SCAN": [-37, -42], "direction": "As calculated, with the current along the jump, the wind pushes it along the electrons' flow in each method, and their range is 33% of their mean.", "the size of its mean force at 10 MA/cm², in r²SCAN, eV/µm": 0.04, "the highest energy over the start, with no current, eV": {"r²SCAN": 0.67, "PBEsol": 0.65, "RPBE": 0.58}, "rates": {"about": "The common logarithm of (kT/h) exp(−E/kT), per second, for this jump once the vacancy is there, with the highest energy as E. The prefactor is assumed, so it may be a power of ten or two off. In our tests, larger cells changed such barriers by up to 7%, or by up to about 2.5 powers of ten at 105 °C.", "105 °C": {"r²SCAN": 4.0, "PBEsol": 4.2, "RPBE": 5.2}, "400 °C": {"r²SCAN": 8.1, "PBEsol": 8.3, "RPBE": 8.8}}}, "along the path, in r²SCAN": {"the atom's progress along the jump at each image, Å": [0.18, 0.46, 0.76, 1.08, 1.4, 1.73, 2.06, 2.38, 2.7, 2.99, 3.28], "energy at each image, eV": [0.0, 0.08, 0.26, 0.46, 0.62, 0.67, 0.62, 0.46, 0.26, 0.08, 0.0], "K in each stretch between images, µΩ·cm": [11, -27, -58, -70, -70, -70, -70, -58, -27, 11], "its nearest atoms in r²SCAN, Å": {"at the start": ["6 Al at 3.24", "3 Al at 3.33", "2 Al at 3.43", "1 Al at 3.44", "1 Ca at 3.51", "2 Ca at 3.52"], "at the top": ["6 Al at 3.02"]}, "the whole defect's resistivity, µΩ·cm per at.%": {"by our script, with Ziman's formula, along the jump": {"at the start": 5.34, "at the middle image": 8.08}, "at the start, as a mean over directions": {"by that formula": 5.31, "by the program's own solver, in r²SCAN": 5.15}}}, "series": ["The electrons' wind on the host atoms in conductors for wiring"], "structures, in r²SCAN": {"crystal": {"primitive vectors, Å": [[0.0, 3.9919, 3.9919], [3.9919, 0.0, 3.9919], [3.9919, 3.9919, 0.0]], "atoms, Å": ["Ca 0 0 0", "Ca 1.9959 1.9959 1.9959", "Al 4.9898 4.9898 4.9898", "Al 4.9898 2.9939 2.9939", "Al 2.9939 4.9898 2.9939", "Al 2.9939 2.9939 4.9898"], "supercell, in primitive vectors": [[1, 1, 1], [-1, 3, -1], [-1, -1, 3]]}, "the jump's two sites, Å": [[0.0, 0.0, 0.0], [1.9959, 1.9959, 1.9959]], "the atom and its nearest at the start, from its first site": ["Ca 0.105 0.103 0.102", "Al 3.019 0.976 -1.014", "Al 3.018 -1.015 0.976", "Al 0.978 3.018 -1.013", "Al 0.976 -1.013 3.019", "Al -1.013 0.977 3.018", "Al -1.015 3.019 0.975", "Al 1.002 1.003 -2.974", "Al 1.003 -2.974 1.003", "Al -2.974 1.004 1.002", "Al -0.979 -0.98 -2.968", "Al -0.981 -2.97 -0.98", "Al -2.97 -0.98 -0.981", "Ca 2.003 -1.987 -1.987", "Ca -1.99 -1.986 2.006", "Ca -1.989 2.006 -1.988", "Al 5.007 0.976 0.976", "Al 0.977 5.007 0.976", "Al 0.975 0.976 5.008"], "the atom and its nearest at the top, from its first site": ["Ca 0.998 0.998 0.998", "Al -1.135 1 3.132", "Al 3.131 0.996 -1.136", "Al 0.998 -1.136 3.133", "Al 3.131 -1.137 0.997", "Al 0.998 3.132 -1.137", "Al -1.135 3.133 0.999", "Al 0.981 4.947 0.982", "Al 1.015 -2.951 1.014", "Al 4.947 0.979 0.981", "Al -2.952 1.017 1.015", "Al 1.016 1.014 -2.952", "Al 0.98 0.982 4.948", "Ca 0.061 3.902 3.901", "Ca 1.934 -1.906 -1.905", "Ca 3.905 3.902 0.058", "Ca -1.909 -1.906 1.937", "Ca 3.904 0.057 3.903", "Ca -1.908 1.938 -1.907"]}, "run_times": ["r²SCAN relaxation of the perfect crystal (6 atoms): 15 s on 8 vCPUs (AMD EPYC).", "r²SCAN relaxations and nudged elastic band in the DFT code (95 atoms): 2,628 s on 16 vCPUs (Intel Xeon).", "r²SCAN single points along a jump, with their models in local orbitals, in the DFT code (95 atoms): 1,026 s on 16 vCPUs (AMD EPYC).", "PBEsol stresses of the perfect crystal, for its volume, in the DFT code (6 atoms): 22 s on 8 vCPUs (Intel Xeon).", "PBEsol single points along a jump, with their models in local orbitals, in the DFT code (95 atoms): 1,295 s on 16 vCPUs (Intel Xeon 6975P-C).", "RPBE stresses of the perfect crystal, for its volume, in the DFT code (6 atoms): 20 s on 8 vCPUs (Intel Xeon).", "RPBE single points along a jump, with their models in local orbitals, in the DFT code (95 atoms): 985 s on 16 vCPUs (AMD EPYC).", "LAK stresses of the perfect crystal, for its volume, in the DFT code (6 atoms): 15 s on 8 vCPUs (Intel Xeon).", "LAK single points along a jump, with their models in local orbitals, in the DFT code (95 atoms): 1,025 s on 16 vCPUs (AMD EPYC).", "r²SCAN residual resistivity in the DFT code (95 atoms): 263 s on 16 vCPUs (Intel Xeon)."]}